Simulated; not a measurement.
{"formula": "V2O3", "space_group": "C2/c", "property": "a calculation that gave no result", "of": {"calculation": "a search for hops in a learned potential", "settings": {"ion": "O", "by": "interstitial"}}, "method": {"name": "a search for hops in a learned potential, for the crystal as relaxed in r²SCAN+U (U = 1 eV on V)", "program": "UPET 0.3.1, and the DFT code"}, "notes": ["The remaining notes are on the crystal's structure and ground state.", "In our tests on oxides, the gap in r²SCAN with a U missed measured ones by 0.5 eV on average, and was about as often too wide as too narrow.", "r²SCAN+U can choose the wrong magnetic order, or give one to a crystal that really has none.", "With a U, an order of the d orbitals can distort a crystal far more than it really does."], "caution": "The crystal's structure or ground state is in some doubt; see the notes after the results.", "structure": {"cell": {"a": 8.631, "b": 5.074, "c": 5.545, "beta": 123.34}, "sites": [["V", "8f", 0.0955, 0.2469, 0.0482], ["O", "4e", 0, 0.0697, 0.25], ["O", "8f", 0.1527, 0.4001, 0.7579]], "relaxed_in": "r²SCAN+U (U = 1 eV on V)", "starting_structure": "a measured one from the Crystallography Open Database"}, "ground_state": {"method": "r²SCAN+U", "program": "dft", "energy_above_hull_meV_per_atom": 0, "magnetic_order": "antiferromagnetic", "kind_of_order_is_decided_in_this_method": false}, "notes_on_the_results": {"notes": ["No barrier is given for interstitial O, since the search in the learned potential failed to reach the saddle of a hop that may decide the barrier. So DFT had no sound path to calculate. The search ran in the learned potential PET-OMat, in a supercell of 80 atoms that repeats every 10.0 Å, with the crystal's lattice held. The interstitial and its saddles were then relaxed again in a cell of 320 atoms (15.0 Å), whose energies are given. The potential has no notion of charge. The interstitial can rest in several forms. The lowest turned up only along one of the paths, and is a pair of O atoms 2.28 Å apart that share one O1 site. Form A, which is 0.22 eV higher, is at (0.17, 0.66, 0.00), with 4 V at 2.00 to 2.10 Å and 3 O at 2.14 to 2.26 Å. Form B, which is 0.33 eV higher, is at (0.17, 0.18, 0.50), with 4 V at 1.98 to 2.13 Å and 3 O at 2.12 to 2.27 Å. Energies are counted from the interstitial's lowest form. The interstitial's lowest hops are one from form A to form B, in which 2 atoms move together, by 1.86 and 1.82 Å, with its saddle at 0.51 eV; one from form A to form B, of 0.82 Å in the bc plane, at 0.53 eV; one from form A to form A, in which 2 atoms move together, by 2.62 and 1.56 Å, at 0.71 eV; one from form A to form B, in which 2 atoms move together, by 2.77 and 1.91 Å, at 1.22 eV. Of 35 candidate hops, 7 were followed to a saddle, and 3 of those proved to be several hops in a row. As the potential relaxes them, without DFT, the hops that it followed to a saddle cross the crystal along c at 0.53 eV, which is at best an upper limit. That figure doesn't count as a value. Halfway along, and roughly relaxed by the potential in the smaller cell, one hop whose saddle wasn't reached lies at 0.08 eV (though its saddle is probably over 0.21). The search broke down there, so that is no result. Its band had its highest image at 16.31 eV when given up, which is no result either. Every barrier, place, length and energy here, but the perfect crystal's, comes from structures that the learned potential relaxed and DFT didn't. Fixed settings of the search for hops, unless a run says otherwise: BFGS relaxes the defect's forms to 0.015 eV/Å or for 150 steps, whichever comes first. Each hop is first relaxed halfway along, in up to 5 of the roomiest ways past the atoms in between. Only hops that may bear on a barrier, and a few more, get a band, by one of those ways. Another way gets one only if its middle lies below that band's top, so a lower way can be missed. A band starts with 5 to 9 images between its ends, and has springs of 1 eV/Å² and the improved tangent. FIRE moves it to 0.3 eV/Å or for 25 steps, and then, with its top image climbing and looser limits for the others, to 0.04 eV/Å or for 80 steps. A band that passes a resting place is split there. A top image that hasn't settled is then moved on its own, by BFGS. A hop is given up if its ends relax to other places, if over 0.12 eV/Å is left on its top image, or if an atom jumps over 2.2 Å between images. In a larger cell BFGS relaxes each form and saddle to 0.01 eV/Å or for 110 steps, with a saddle kept from moving along its band. Any band still running 120 minutes into the search is stopped, and so is any relaxation at 180 minutes. Within one search, any second potential only recalculates the energies, with no atom moved, and its figures aren't given here.", "The remaining notes are on the crystal's structure and ground state.", "The crystal's relaxation began in space group R-3c with 10 atoms in the primitive cell, and didn't keep that symmetry.", "The magnetic order is undecided, since the states that were compared may fill their orbitals differently.", "Against the structure on which the magnetic orders were first compared, the lowest one's relaxation strains the crystal by up to 2.5% and shifts atoms by up to 0.07 Å."]}, "run_times": {"this_calculation": ["The learned potential PET-OMat, relaxations and nudged elastic bands for an interstitial's hops, then single points of the smaller cell in MACE-MPA-0 (81 atoms, at least 7 paths, minima and saddles relaxed again with 321 atoms): 58 min on 16 vCPUs (Intel Xeon)."]}}